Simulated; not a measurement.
{"formula": "Sc3Au2Sn3", "space_group": "P-62m", "property": "optical response and colour of a metal", "method": {"name": "r²SCAN", "program": "dft", "known_error": "In our tests on 21 metals, its reflectance near 633 nm missed the measured one by 4 percentage points in the median, but by 19 to 28 in copper, TiN and AuAl₂, and in an earlier test by 38 in VN."}, "notes": ["The spectrum is that of independent particles, without local fields or spin–orbit coupling. The free electrons' damping isn't calculated, but taken as 0.1 eV. The transitions between bands are smeared by 0.1 eV, and their lifetimes, which would smooth peaks and dips, are left out.", "A reflectance is a flat surface's at normal incidence, and the colour is that of its mirror reflection in daylight. They and ε are means over polarisations. The film is free-standing and has that mean ε, and the sunlight is AM1.5G. The sphere is far smaller than the wavelength, and a value for a range is a mean over photon energy.", "r²SCAN puts the filled d bands of Au too high, so any transitions from them begin too low, in a true metal by some tenths of an eV.", "The lowest plasmon is taken as the first energy at which ε₁ rises through zero with an ε₂ under 2, or under 5 if that zero is sharp. The strongest peak of energy loss can lie far higher. Over 8 eV ε₁ often grazes zero, so the plasmon can be many eV wide, and another zero could have counted. Its energy hasn't been tested against measurement."], "values": {"unscreened_plasma_energy_of_free_electrons_eV": 4.01, "least_unscreened_plasma_energy_over_polarisations_eV": 3.46, "polarisation_of_plasmon_and_onset": "along c", "lowest_plasmon_eV": 13.0, "interband_onset_eV": null, "reflectance_percent": {"450 nm": 54, "550 nm": 53, "633 nm": 59, "650 nm": 60}, "permittivity_at_633_nm": {"ε1": -3.4, "ε2": 21}, "interband_ε2": {"0.5 eV": 47, "0.75 eV": 61, "1 eV": 40, "1.25 eV": 25, "1.5 eV": 26, "2 eV": 20, "3 eV": 15, "5 eV": 7.5}, "plasmonic_quality_−ε1/ε2_at_633_nm": 0.16, "colour_CIELAB": {"L*": 78, "a*": 4, "b*": 1, "C*": 5}, "sunlight_absorbed_by_an_opaque_piece_percent": 40, "daylight_through_a_10_nm_film_percent": 24, "width_of_hyperbolic_range_eV": 0.0, "absorption_of_a_small_sphere_in_water_um2_per_um3": {"400 to 700 nm": 15, "700 to 1350 nm": 4.9}, "mean_interband_ε2_from_800_to_2500_nm": 39}, "structure": {"cell": {"a": 7.636, "c": 3.378}, "sites": [["Sc", "3f", 0.38, 0, 0], ["Au", "2d", "1/3", "2/3", 0.5], ["Sn", "3g", 0.7455, 0, 0.5]], "relaxed_in": "r²SCAN", "starting_structure": "a calculated one from the Alexandria database"}, "ground_state": {"method": "r²SCAN", "program": "dft", "energy_above_hull_meV_per_atom": 123, "magnetic_order": "none"}, "notes_on_the_results": {"notes": ["The free electrons' plasma energy is 4.01 eV (3.5 across c and 4.9 along c). The plasmon is given for light polarised along c, where the crystal conducts best. That polarisation's ε₁ first rises through zero at 0.62 eV, but with an ε₂ of 49 that is too damped to count as a plasmon. The lowest zero that is sharp, or has little loss, is the plasmon at 13.00 eV.", "Up to 8 eV, the mean ε₂ of the transitions between bands has a local peak of 62 at 0.8 eV. For light polarised along c, the ε₂ of the transitions between bands is already over 1 at 0.3 eV, the lowest energy that is looked at, so no onset is given. A clear window, in which it stays under 1 just above the plasmon, is looked for only where the plasmon lies under 5 eV.", "At 633 nm, by axis, ε is 0.14 + 23i across c and −10 + 16i along c. Depending on the polarisation, it reflects 56% across c and 66% along c, a contrast of 10 points.", "The absorption of a small sphere of it in water has no strong, clear peak between 0.5 and 5 eV, but rises to 71 μm² per μm³ by 5 eV. The sphere's plasmon needs ε₁ near −3.5 and a small ε₂.", "From 1.27 eV to 2.48 eV, ε₁ is negative for one polarisation and positive for another, and that is the widest of several such stretches. But to count as hyperbolic it has to be larger in size than ε₂ in both, and no such range is 0.05 eV wide. Within that stretch it comes nearest at 1.52 eV, where ε is 4.4 + 25i across c and −9.8 + 29i along c."]}, "run_times": {"this_property": ["r²SCAN single point with independent-particle optics (8 atoms, 468 k-points, 123 bands, k·p interpolation between the k-points): 55 s on 4 vCPUs (AMD EPYC)."]}}